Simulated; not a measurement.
{"formula": "Dy2V2O7", "space_group": "Fd-3m", "property": "lattice thermal conductivity", "of": {"temperature_K": 300}, "method": {"name": "harmonic phonons by finite displacements in r²SCAN+U", "program": "Our DFT code for the forces and phonopy 4.13 for the interpolation, with our own scripts for the force constants and sums", "known_error": "In our tests of r²SCAN, 11 of 136 crystals with a measured structure had an imaginary mode, and in 7 crystals whose lowest mode was at 20i to 73i cm⁻¹, VASP's lay within 9 cm⁻¹ of it."}, "notes": ["Our tests of these vibrations against measurement had no crystal with a partly filled 4f shell in the core.", "The remaining notes are on the crystal's structure and ground state.", "Dy is calculated as trivalent, with its 4f electrons held in the core, so their moment and levels are left out. Its PAW file is pslibrary's, regenerated with an added f projector that was set by agreement with VASP.", "r²SCAN+U can choose the wrong magnetic order, or give one to a crystal that really has none.", "A U can give moments to a compound with one d electron that really has none, as it does the metal SrVO₃, and VO₂, whose ions really pair."], "caution": "Some of these results are doubtful; see the notes after them.", "structure": {"origin_choice": 2, "cell": {"a": 9.994}, "sites": [["Dy", "16c", 0, 0, 0], ["V", "16d", 0.5, 0.5, 0.5], ["O", "8a", 0.125, 0.125, 0.125], ["O", "48f", 0.4197, 0.125, 0.125]], "relaxed_in": "r²SCAN+U (U = 1 eV on V)", "starting_structure": "a calculated one from the Materials Project"}, "values": {"conductivity_W_per_m_K": null}, "ground_state": {"method": "r²SCAN+U", "program": "our DFT code", "energy_above_hull_meV_per_atom": 46, "magnetic_order_without_4f_moments": "ferromagnetic"}, "notes_on_the_results": {"notes": ["No conductivity was calculated, since the Boltzmann equation needs every phonon to be real.", "There are imaginary modes at 1 of the 3 wavevectors that were calculated. The lowest calculated mode is 172i cm⁻¹ at X. It has 81% of its kinetic energy on O and 15% on V. O moves furthest. So the crystal would distort at 0 K, unless zero-point motion prevents it. Heat can make such a structure stable, which harmonic phonons can't show.", "The remaining notes are on the crystal's structure and ground state.", "Learned potentials relaxed some other structures of this formula and put them higher, and DFT didn't calculate them, so one may still be lower."]}, "run_times": {"this_property": ["Our DFT code, r²SCAN+U single point (22 atoms, 6×6×6 k-mesh, spin-polarised): 53 s on 4 vCPUs (AMD EPYC).", "Our DFT code, r²SCAN+U single point, 19 runs (spin-polarised): from 79 s (22 atoms, 6×6×6 k-mesh) to 5.5 min (44 atoms, 108 k-points) on 16 vCPUs, summing to 59 min.", "Our DFT code, PBEsol+U single point, 5 runs (22 atoms, spin-polarised): from 8 s (3×3×3 k-mesh, light settings) to 29 s (6×6×6 k-mesh) on 4 vCPUs (AMD EPYC), summing to 96 s.", "Our DFT code, PBEsol+U single point (22 atoms, 4×4×4 k-mesh, spin-polarised): 19 s on 16 vCPUs (AMD EPYC).", "Our DFT code, PBEsol+U search for the lowest filling of the orbitals, 2 runs (22 atoms, 2×2×2 k-mesh, spin-polarised, light settings): 6 to 37 s each on 4 vCPUs (AMD EPYC).", "Our DFT code, PBEsol+U relaxation (22 atoms, 4×4×4 k-mesh, spin-polarised, 5 steps): 68 s on 4 vCPUs (AMD EPYC).", "Our DFT code, PBEsol+U single point with band energies (22 atoms, 6×6×6 k-mesh, bands at 30 k-points, spin-polarised): 11 s on 16 vCPUs (AMD EPYC).", "Our DFT code, PBEsol+U single point with band energies (22 atoms, 6×6×6 k-mesh, bands at 12 k-points, spin-polarised): 43 s on 4 vCPUs (AMD EPYC).", "Our DFT code, PBEsol+U DFPT permittivity and Born charges with their ground state (22 atoms, 5×5×5 k-mesh, 6×6×6 k-mesh for the field's response in a reduced basis, spin-polarised): 2.2 min on 16 vCPUs (AMD EPYC).", "phonopy, phonon spectrum and thermal properties from given force constants (22 atoms): 4 s on 4 vCPUs (AMD EPYC).", "phonopy, phonon density of states from given force constants (22 atoms): 3 s on 4 vCPUs (AMD EPYC).", "Together these used 17 vCPU-hours."]}}